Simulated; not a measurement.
{"formula": "Nb5Mo4Zn", "space_group": "P4/mmm", "property": "optical response and colour of a metal", "method": {"name": "r²SCAN", "program": "dft", "known_error": "In our tests on 21 metals, its reflectance near 633 nm missed the measured one by 4 percentage points in the median, but by 19 to 28 in copper, TiN and AuAl₂, and in an earlier test by 38 in VN."}, "notes": ["The spectrum is that of independent particles, without local fields or spin–orbit coupling. The free electrons' damping isn't calculated, but taken as 0.1 eV. The transitions between bands are smeared by 0.1 eV, and their lifetimes, which would smooth peaks and dips, are left out.", "A reflectance is a flat surface's at normal incidence, and the colour is that of its mirror reflection in daylight. They and ε are means over polarisations. The film is free-standing and has that mean ε, and the sunlight is AM1.5G. The sphere is far smaller than the wavelength, and a value for a range is a mean over photon energy.", "The lowest plasmon is taken as the first energy at which ε₁ rises through zero with an ε₂ under 2, or under 5 if that zero is sharp. The strongest peak of energy loss can lie far higher. Over 8 eV ε₁ often grazes zero, so the plasmon can be many eV wide, and another zero could have counted. Its energy hasn't been tested against measurement."], "structure": {"cell": {"a": 3.248, "c": 15.694}, "sites": [["Nb", "1a", 0, 0, 0], ["Nb", "2g", 0, 0, 0.2037], ["Nb", "2g", 0, 0, 0.4026], ["Mo", "2h", 0.5, 0.5, 0.1018], ["Mo", "2h", 0.5, 0.5, 0.3067], ["Zn", "1d", 0.5, 0.5, 0.5]], "relaxed_in": "r²SCAN", "starting_structure": "a calculated one from the Alexandria database"}, "values": {"unscreened_plasma_energy_of_free_electrons_eV": 5.07, "least_unscreened_plasma_energy_over_polarisations_eV": 3.49, "polarisation_of_plasmon_and_onset": "across c", "lowest_plasmon_eV": 11.17, "interband_onset_eV": null, "reflectance_percent": {"450 nm": 56, "550 nm": 59, "633 nm": 63, "650 nm": 63}, "permittivity_at_633_nm": {"ε1": -4.7, "ε2": 29}, "interband_ε2": {"0.5 eV": 124, "0.75 eV": 72, "1 eV": 46, "1.25 eV": 42, "1.5 eV": 35, "2 eV": 28, "3 eV": 21, "5 eV": 18}, "plasmonic_quality_−ε1/ε2_at_633_nm": 0.16, "colour_CIELAB": {"L*": 82, "a*": 2, "b*": 3, "C*": 3}, "sunlight_absorbed_by_an_opaque_piece_percent": 35, "daylight_through_a_10_nm_film_percent": 16, "width_of_hyperbolic_range_eV": 0.0, "absorption_of_a_small_sphere_in_water_um2_per_um3": {"400 to 700 nm": 11, "700 to 1350 nm": 3.6}, "mean_interband_ε2_from_800_to_2500_nm": 58}, "ground_state": {"method": "r²SCAN", "program": "dft", "energy_above_hull_meV_per_atom": 35, "magnetic_order": "none"}, "notes_on_the_results": {"notes": ["The free electrons' plasma energy is 5.07 eV (5.7 across c and 3.5 along c). The plasmon is given for light polarised across c, where the crystal conducts best. With the transitions between bands, the lowest plasmon lies at 11.17 eV, where that polarisation's ε₁ rises through zero and ε₂, with the free electrons' part, is 1.3.", "For light polarised across c, the ε₂ of the transitions between bands is already over 1 at 0.3 eV, the lowest energy that is looked at, so no onset is given. A clear window, in which it stays under 1 just above the plasmon, is looked for only where the plasmon lies under 5 eV.", "The absorption of a small sphere of it in water has no strong, clear peak between 0.5 and 5 eV, but rises to 28 μm² per μm³ by 5 eV. The sphere's plasmon needs ε₁ near −3.5 and a small ε₂.", "From 3.25 eV to 3.92 eV, ε₁ is negative for one polarisation and positive for another, and that is the widest of several such stretches. But to count as hyperbolic it has to be larger in size than ε₂ in both, and no such range is 0.05 eV wide. Within that stretch it comes nearest at 3.81 eV, where ε is −1.0 + 20i across c and 1.2 + 22i along c."]}, "run_times": {"this_property": ["r²SCAN single point with independent-particle optics (10 atoms, 507 k-points, 163 bands, k·p interpolation between the k-points): 3.4 min on 4 vCPUs (AMD EPYC)."]}}